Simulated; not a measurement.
{"material": "P-3m1 Ta₂C(0001) on Pm-3m MgAg(111)", "family": "joints between two conductors", "design": {"substrate": "MgAg", "film": "Ta2C", "fit": 1}, "method": "One abrupt interface between two stoichiometric slabs in vacuum, at 0 K, with the film strained to the substrate. Indices are on the axes of each space group's standard setting. Each crystal was relaxed beforehand in r²SCAN+rVV10 in VASP. The learned potential PET-MAD ranked its faces and endings, and with D3 chose the arrangement, and but for magnetic metals and some other magnets set the film's thinning and inner displacements and each slab's far face, which DFT holds as they are. r²SCAN+rVV10 in our DFT code (PAW, 480 eV, dipole correction) relaxed up to 6 Å on each side of the interface, and the same atoms of each slab alone, for up to three pairs of endings. The values are those of the pair with the highest work of separation less the cost of its two cuts, which is the potential's less what the bare slabs gain in DFT.", "check_against_measurements": {"summary": "The works were compared with published values for 30 pairs. The 6 pairs of solid elements, whose values rest on estimated surface energies, were 0.27 J/m² off (root mean square), but the 24 of a metal on a carbide, nitride or boride, mostly measured as liquid drops and then raised by 28% (the median by which the solid metals' calculated surface energies exceed their liquids' measured surface tensions), were 1.3 J/m² too high on average, and their differences hardly beat predicting none (1.15 against 1.26 J/m²). The work functions of 41 faces, nearly all of elements, were 0.31 eV off, and 0.11 eV too low on average. Works between other compounds, and the distance, are unchecked. About a fifth of the library was added after this comparison: most of its magnets, ordered alloys and semimetals, every crystal of over 24 atoms, and those with Pr, Nd or a noble gas.", "properties": {"work of separation": {"bar": "missed, with an error in a change of 1.18 J/m², against a bar of 0.45 and 1.44 for predicting no change", "least_change_taken_as_resolved": "1.45 J/m²"}, "contact potential": {"bar": "missed, with an error in a change of 0.41 eV, against a bar of 0.30 and 0.82 for predicting no change", "least_change_taken_as_resolved": "0.45 eV"}}}, "warnings": ["Nothing tests how far the two crystals would react in time, or whether this interface could be grown. Other faces, endings or oxygen contents can give very different values."], "caution": "Some of these results are doubtful; see the notes after them.", "substrate": {"formula": "MgAg", "space_group": "Pm-3m", "lattice_lengths_A": [3.286, 3.286, 3.286], "face": "(111)", "cells_in_the_ending": 1, "outer_planes_before_relaxing": "Ag, Mg at 0.9 Å, Ag at 1.9 Å, Mg at 2.8 Å", "on_the_relaxed_bare_face": "each element's outermost atom lies at a depth of 0.0 Å for Ag and 0.7 Å for Mg", "bare_work_function_eV": 3.91}, "film": {"formula": "Ta2C", "space_group": "P-3m1", "lattice_lengths_A": [3.103, 3.103, 4.935], "face": "(0001)", "cells_in_the_ending": 1, "outer_planes_before_relaxing": "Ta, C at 1.3 Å, Ta at 2.5 Å", "on_the_relaxed_bare_face": "each element's outermost atom lies at a depth of 0.0 Å for Ta and 1.2 Å for C", "note": "The lattice lengths are the unstrained crystal's, and the bare levels the strained film's.", "bare_work_function_eV": 5.05}, "fit": "9 cells of Ta₂C(0001) on 4 of MgAg(111), with [2-1-10] along [10-1], in 74.8 Å² and 137 atoms; the film is strained by −0.1% and −0.1% in the plane and +0.2% along its normal", "values": {"work_of_separation_J_per_m2": 2.99, "shortest_distance_across_A": 2.67, "contact_potential_eV": 1.14}, "standard_errors": {}, "definitions": {"work_of_separation_J_per_m2": "The energy to part the interface into two relaxed slabs, with the film still strained.", "shortest_distance_across_A": "The shortest distance between an atom of the substrate and one of the film.", "contact_potential_eV": "The film's work function less the substrate's, on the bare faces that join."}, "search": ["the learned potential PET-MAD, with D3's dispersion, relaxed 32 placings of 2 pairs of endings, and has a work of separation of 3.30 J/m² for this one", "MgAg ends, before relaxing and in one cell of its face, in Ag, Mg at 0.9 Å, Ag at 1.9 Å, Mg at 2.8 Å", "Ta₂C ends, before relaxing and in one cell of its face, in Ta, C at 1.3 Å, Ta at 2.5 Å"], "other_endings": ["in the same DFT with MgAg ending in Mg, Ag at 0.9 Å, Mg at 1.9 Å, Ag at 2.8 Å, which ranks 0.38 J/m² behind: contact potential +1.62 eV and work of separation 2.61 J/m², with a bare work function of 3.43 eV for MgAg and Ta–Mg nearest across (its joined cell's furthest atom, of Mg, moved 1.10 Å)"], "bonding": "shortest distance across 2.67 Å (Ta–Ag, the film's atom first); contacts within 1.17 times their covalent radii and 0.7 Å of both atoms' shortest: Ta–Ag 24.1 per nm² at 2.67–3.25 Å, Ta–Mg 13.4 per nm² at 3.01–3.53 Å", "structure": {"cell_A": [[9.294, 0.0, 0.0], [-4.647, 8.049, 0.0], [0.0, 0.0, 40.32]], "symbols": "Mg Ag Mg Ag Mg Ag Mg Ag Mg Ag Mg Ag Mg Ag Mg Ag Mg Ag Mg Ag Mg Ag Mg Ag Mg Ag Mg Ag Mg Ag Mg Ag Mg Ag Mg Ag Mg Ag Mg Ag Mg Ag Mg Ag Mg Ag Mg Ag Mg Ag Mg Ag Mg Ag Mg Ag Ta C Ta Ta C Ta Ta C Ta Ta C Ta Ta C Ta Ta C Ta Ta C Ta Ta C Ta Ta C Ta Ta C Ta Ta C Ta Ta C Ta Ta C Ta Ta C Ta Ta C Ta Ta C Ta Ta C Ta Ta C Ta Ta C Ta Ta C Ta Ta C Ta Ta C Ta Ta C Ta Ta C Ta Ta C Ta Ta C Ta Ta C Ta", "substrate_atoms": 56, "positions_from_the_learned_potential_A": [[0.0, 2.69, 6.88], [2.33, 1.34, 7.85], [0.0, 0.0, 8.67], [-0.0, 2.68, 9.67], [2.32, 1.34, 10.63], [9.29, 0.0, 11.54], [0.0, 2.68, 12.48], [2.32, 1.34, 13.43], [9.28, 0.01, 14.28], [0.07, 2.68, 15.38], [2.41, 1.22, 16.25], [9.18, 0.06, 16.94], [-0.12, 2.41, 18.35], [2.45, 1.8, 18.91], [-2.32, 6.71, 6.88], [0.0, 5.37, 7.85], [-2.32, 4.02, 8.67], [-2.32, 6.71, 9.67], [0.0, 5.37, 10.63], [6.97, 4.02, 11.54], [-2.32, 6.71, 12.48], [-0.0, 5.37, 13.43], [-2.28, 4.02, 14.44], [-2.34, 6.72, 15.3], [-0.11, 5.44, 16.41], [-2.14, 4.38, 18.62], [-2.91, 7.05, 18.57], [0.89, 4.85, 18.91], [4.65, 2.69, 6.88], [6.97, 1.34, 7.85], [4.65, 0.0, 8.67], [4.65, 2.68, 9.67], [6.97, 1.34, 10.63], [4.64, 0.0, 11.54], [4.65, 2.68, 12.48], [6.97, 1.34, 13.43], [0.02, 8.02, 14.44], [4.59, 2.72, 15.16], [6.89, 1.38, 16.17], [-0.22, 7.71, 18.62], [4.74, 2.61, 17.86], [6.78, 1.44, 18.86], [2.33, 6.71, 6.88], [4.65, 5.37, 7.85], [2.32, 4.02, 8.67], [2.32, 6.71, 9.67], [4.65, 5.37, 10.63], [2.32, 4.02, 11.54], [2.32, 6.71, 12.48], [4.65, 5.37, 13.43], [2.29, 4.04, 14.27], [2.37, 6.65, 15.38], [4.8, 5.35, 16.25], [2.45, 3.95, 16.93], [2.5, 6.93, 18.35], [4.32, 5.02, 18.91], [1.17, 4.7, 33.44], [1.17, 6.49, 32.17], [2.72, 5.59, 30.92], [1.17, 4.7, 28.5], [1.17, 6.49, 27.25], [2.72, 5.59, 25.99], [1.17, 4.69, 23.57], [1.15, 6.47, 22.33], [2.7, 5.59, 21.12], [4.27, 4.7, 33.44], [4.27, 6.49, 32.17], [5.82, 5.59, 30.92], [4.26, 4.7, 28.5], [4.26, 6.49, 27.25], [5.81, 5.59, 25.99], [4.26, 4.69, 23.56], [4.26, 6.5, 22.3], [5.83, 5.59, 21.12], [-1.93, 4.7, 33.44], [-1.93, 6.49, 32.17], [-0.38, 5.59, 30.92], [-1.93, 4.7, 28.5], [-1.93, 6.49, 27.25], [-0.38, 5.59, 25.99], [-1.93, 4.69, 23.59], [-1.94, 6.49, 22.37], [-0.46, 5.63, 21.07], [2.72, 2.02, 33.44], [2.72, 3.81, 32.17], [4.27, 2.91, 30.92], [2.72, 2.01, 28.5], [2.72, 3.8, 27.25], [4.26, 2.91, 25.99], [2.72, 2.01, 23.56], [2.73, 3.79, 22.3], [4.29, 2.89, 21.04], [5.81, 2.02, 33.44], [5.82, 3.81, 32.17], [7.37, 2.91, 30.92], [5.81, 2.01, 28.5], [5.81, 3.8, 27.25], [7.36, 2.91, 25.99], [5.82, 2.01, 23.56], [5.82, 3.79, 22.31], [7.4, 2.92, 21.09], [-0.38, 2.02, 33.44], [-0.38, 3.81, 32.17], [1.17, 2.91, 30.92], [-0.38, 2.01, 28.5], [-0.38, 3.8, 27.25], [1.17, 2.91, 25.99], [-0.38, 2.0, 23.56], [-0.38, 3.82, 22.33], [1.15, 2.92, 21.12], [-0.38, 7.38, 33.44], [4.27, 1.12, 32.17], [5.82, 0.23, 30.92], [-0.38, 7.38, 28.5], [4.26, 1.12, 27.25], [5.81, 0.23, 25.99], [-0.38, 7.38, 23.59], [4.27, 1.12, 22.31], [5.82, 0.18, 21.09], [2.72, 7.38, 33.44], [7.37, 1.12, 32.17], [8.92, 0.23, 30.92], [2.72, 7.38, 28.5], [7.36, 1.12, 27.25], [8.91, 0.23, 25.99], [2.73, 7.38, 23.56], [7.38, 1.11, 22.3], [8.91, 0.22, 20.93], [-3.48, 7.38, 33.44], [1.17, 1.12, 32.17], [2.72, 0.23, 30.92], [-3.48, 7.38, 28.5], [1.17, 1.12, 27.25], [2.72, 0.23, 25.99], [-3.5, 7.39, 23.57], [1.15, 1.11, 22.3], [2.72, 0.2, 21.12]], "relaxed_positions_A": [[0.0, 2.69, 6.88], [2.33, 1.34, 7.85], [0.0, 0.0, 8.67], [-0.0, 2.68, 9.67], [2.32, 1.34, 10.63], [9.29, 0.0, 11.54], [0.0, 2.68, 12.48], [2.32, 1.34, 13.43], [9.3, -0.0, 14.28], [0.11, 2.69, 15.36], [2.43, 1.21, 16.27], [9.17, 0.07, 16.94], [-0.08, 2.47, 18.3], [2.45, 1.81, 18.93], [-2.32, 6.71, 6.88], [0.0, 5.37, 7.85], [-2.32, 4.02, 8.67], [-2.32, 6.71, 9.67], [0.0, 5.37, 10.63], [6.97, 4.02, 11.54], [-2.32, 6.71, 12.48], [0.0, 5.37, 13.43], [-2.29, 4.02, 14.43], [-2.33, 6.71, 15.32], [-0.11, 5.43, 16.41], [-2.14, 4.41, 18.63], [-2.94, 7.06, 18.59], [0.82, 4.89, 18.94], [4.65, 2.69, 6.88], [6.97, 1.34, 7.85], [4.65, 0.0, 8.67], [4.65, 2.68, 9.67], [6.97, 1.34, 10.63], [4.64, 0.0, 11.54], [4.65, 2.68, 12.48], [6.97, 1.34, 13.43], [0.02, 8.02, 14.43], [4.58, 2.72, 15.21], [6.9, 1.38, 16.17], [-0.24, 7.7, 18.63], [4.86, 2.56, 18.01], [6.96, 1.34, 18.87], [2.33, 6.71, 6.88], [4.65, 5.37, 7.85], [2.32, 4.02, 8.67], [2.32, 6.71, 9.67], [4.65, 5.37, 10.63], [2.32, 4.02, 11.54], [2.32, 6.71, 12.48], [4.65, 5.37, 13.43], [2.3, 4.04, 14.28], [2.37, 6.61, 15.36], [4.82, 5.34, 16.27], [2.45, 3.95, 16.99], [2.47, 6.88, 18.3], [4.3, 5.02, 18.93], [1.12, 4.73, 33.5], [1.12, 6.52, 32.23], [2.67, 5.62, 30.98], [1.12, 4.72, 28.57], [1.12, 6.51, 27.31], [2.66, 5.62, 26.06], [1.12, 4.72, 23.61], [1.1, 6.51, 22.36], [2.65, 5.6, 21.16], [4.22, 4.73, 33.5], [4.22, 6.52, 32.23], [5.77, 5.62, 30.98], [4.21, 4.72, 28.57], [4.21, 6.51, 27.31], [5.76, 5.62, 26.06], [4.22, 4.71, 23.61], [4.21, 6.52, 22.35], [5.78, 5.62, 21.17], [-1.98, 4.73, 33.5], [-1.98, 6.52, 32.23], [-0.43, 5.62, 30.98], [-1.98, 4.72, 28.57], [-1.98, 6.51, 27.31], [-0.43, 5.62, 26.06], [-1.98, 4.71, 23.62], [-1.99, 6.51, 22.41], [-0.49, 5.65, 21.13], [2.67, 2.05, 33.5], [2.67, 3.83, 32.23], [4.22, 2.94, 30.98], [2.66, 2.04, 28.57], [2.66, 3.83, 27.31], [4.21, 2.94, 26.06], [2.68, 2.03, 23.61], [2.67, 3.82, 22.37], [4.2, 2.94, 21.13], [5.76, 2.05, 33.5], [5.77, 3.83, 32.23], [7.32, 2.94, 30.98], [5.76, 2.04, 28.57], [5.76, 3.83, 27.31], [7.31, 2.94, 26.06], [5.78, 2.03, 23.59], [5.77, 3.82, 22.35], [7.33, 2.94, 21.11], [-0.43, 2.05, 33.5], [-0.43, 3.83, 32.23], [1.12, 2.94, 30.98], [-0.43, 2.04, 28.57], [-0.43, 3.83, 27.31], [1.12, 2.94, 26.06], [-0.43, 2.02, 23.59], [-0.44, 3.84, 22.36], [1.12, 2.95, 21.16], [-0.43, 7.41, 33.5], [4.22, 1.15, 32.23], [5.77, 0.26, 30.98], [-0.43, 7.41, 28.57], [4.21, 1.15, 27.31], [5.76, 0.25, 26.06], [-0.42, 7.4, 23.62], [4.23, 1.14, 22.35], [5.76, 0.23, 21.11], [2.67, 7.41, 33.5], [7.32, 1.15, 32.23], [8.87, 0.26, 30.98], [2.66, 7.41, 28.57], [7.31, 1.15, 27.31], [8.86, 0.25, 26.06], [2.68, 7.4, 23.59], [7.33, 1.13, 22.33], [8.86, 0.25, 21.01], [-3.53, 7.41, 33.5], [1.12, 1.15, 32.23], [2.67, 0.26, 30.98], [-3.53, 7.41, 28.57], [1.12, 1.15, 27.31], [2.66, 0.25, 26.06], [-3.54, 7.41, 23.61], [1.11, 1.14, 22.35], [2.67, 0.23, 21.17]], "largest_force_eV_per_A": 0.049}, "notes_on_the_results": {"warnings": ["The joined cell has rearranged, moving an atom of Ag in MgAg by 1.5 Å, and another search could end elsewhere."]}, "run_times": ["structure search with the learned potential PET-MAD and D3 (137 atoms): 163 s on 16 vCPUs (Intel Xeon).", "r²SCAN+rVV10 relaxation of a slab in our DFT code, 5 runs (56 to 137 atoms): 42 to 389 s each on 16 vCPUs (AMD EPYC, Intel Xeon).", "r²SCAN+rVV10 single point of a slab in our DFT code, 5 runs (56 to 137 atoms): 54 to 650 s each on 16 vCPUs (Intel Xeon)."]}